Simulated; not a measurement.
{"formula": "Mn2SnF8", "space_group": "C2/m", "property": "lattice thermal conductivity", "of": {"temperature_K": 300}, "method": {"name": "harmonic phonons by finite displacements in r²SCAN+U", "program": "Our DFT code for the forces and phonopy 4.13 for the interpolation, with our own scripts for the force constants and sums", "known_error": "In our tests of r²SCAN, 11 of 136 crystals with a measured structure had an imaginary mode, and in 7 crystals whose lowest mode was at 20i to 73i cm⁻¹, VASP's lay within 9 cm⁻¹ of it."}, "notes": ["Its magnetic state has less symmetry than its space group, as has any distortion that comes with it, which can split modes, and where it makes two kinds of one named point, the softer is listed.", "Wavevectors q are in the reciprocal axes of the conventional cell.", "The values leave out spin–orbit coupling.", "The remaining notes are on the crystal's structure and ground state.", "In our tests on five chlorides and bromides, the gap in r²SCAN with a U was up to 1.5 eV too narrow. We have tested no fluoride, whose gap may be several eV too narrow.", "r²SCAN+U can choose the wrong magnetic order, or give one to a crystal that really has none."], "caution": "Some of these results are doubtful; see the notes after them.", "values": {"conductivity_W_per_m_K": null}, "structure": {"cell": {"a": 9.193, "b": 7.054, "c": 4.43, "beta": 104.09}, "sites": [["Mn", "4i", 0.3584, 0, 0.6703], ["Sn", "2a", 0, 0, 0], ["F", "4i", 0.1388, 0, 0.7296], ["F", "4i", 0.4075, 0, 0.2171], ["F", "8j", 0.1289, 0.1998, 0.2443]], "relaxed_in": "r²SCAN+U (U = 1.7 eV on Mn)", "starting_structure": "a calculated one from the Alexandria database"}, "ground_state": {"method": "r²SCAN+U", "program": "our DFT code", "energy_above_hull_meV_per_atom": 44, "magnetic_order": "antiferromagnetic"}, "notes_on_the_results": {"notes": ["No conductivity was calculated, since the Boltzmann equation needs every phonon to be real.", "There are imaginary modes at 1 of the 8 wavevectors that were calculated. The lowest calculated mode is 47i cm⁻¹ at q = (0, 0, 1/2). It has 100% of its kinetic energy on F. F moves furthest. So the crystal would distort at 0 K, unless zero-point motion prevents it. Heat can make such a structure stable, which harmonic phonons can't show."]}, "run_times": {"this_property": ["Our DFT code, r²SCAN+U single point, 163 runs (spin-polarised): from 9 s to 54 s (both of those: 22 atoms, 48 k-points) on 16 vCPUs, summing to 62 min.", "Our DFT code, PBEsol+U single point (22 atoms, 40 k-points, spin-polarised): 20 s on 4 vCPUs (Intel Xeon).", "Our DFT code, PBEsol+U single point (22 atoms, 150 k-points, spin-polarised): 16 s on 16 vCPUs (AMD EPYC).", "Our DFT code, PBEsol+U relaxation, 2 runs (22 atoms, spin-polarised): 10 s (36 k-points, 2 steps) and 20 s (40 k-points, 11 steps) on 16 vCPUs (AMD EPYC).", "Our DFT code, PBEsol+U single point with band energies, 2 runs (22 atoms, 150 k-points, spin-polarised): 35 s (bands at 144 k-points) and 41 s (bands at 29 k-points) on 16 vCPUs (AMD EPYC).", "Our DFT code, PBEsol+U DFPT permittivity and Born charges with their ground state (22 atoms, 60 k-points, further k-points of its own for the field's response, spin-polarised): 45 s on 16 vCPUs (AMD EPYC).", "phonopy, phonon spectrum and thermal properties from given force constants (11 atoms): 6 s on 4 vCPUs (AMD EPYC).", "phonopy, phonon density of states from given force constants (11 atoms): 4 s on 4 vCPUs (AMD EPYC).", "Together these used 17 vCPU-hours."]}}